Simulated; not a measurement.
{"formula": "PdSc3O6", "space_group": "R-3", "property": "altermagnetism and spin splitting", "method": {"name": "r²SCAN", "program": "dft", "known_error": "Its classing of a given order agreed with a second analysis for all 137 antiferromagnets in our tests, so it is as sure as the calculated order and structure."}, "notes": ["The remaining notes are on the crystal's structure and ground state.", "r²SCAN can choose the wrong magnetic order, or give one to a crystal that really has none."], "caution": "The crystal's structure or ground state is in some doubt; see the notes after the results.", "structure": {"cell": {"a": 8.926, "c": 10.375}, "sites": [["Pd", "3a", 0, 0, 0], ["Pd", "3b", 0, 0, 0.5], ["Sc", "18f", 0.0453, 0.2681, 0.2072], ["O", "18f", 0.0229, 0.2323, 0.4012], ["O", "18f", 0.0301, 0.1833, 0.8747]], "relaxed_in": "r²SCAN", "starting_structure": "a calculated one from the Alexandria database"}, "values": {"is_altermagnet": false, "largest_spin_moment_within_a_sphere_μB": 1.26}, "ground_state": {"method": "r²SCAN", "program": "dft", "energy_above_hull_meV_per_atom": 71, "magnetic_order": "antiferromagnetic"}, "notes_on_the_results": {"notes": ["In the calculated order, spins are opposed in all of the Pd2–Pd2 pairs at 6.21 Å and in none at 8.63 Å. An element's sites are numbered as they come in the structure. The real crystal's pattern can be another.", "It isn't an altermagnet, since a translation takes one spin's atoms to the other's, which makes the two spins' bands the same at every k-point. None of the orders that were searched is one.", "The remaining notes are on the crystal's structure and ground state.", "Without a U, the gap in r²SCAN of a compound with moments on an open d shell can be several times too narrow."]}}